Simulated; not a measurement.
{"formula": "BaH2", "space_group": "P6_3/mmc", "property": "Seebeck coefficient against doping and temperature", "of": {"carriers": "holes"}, "method": {"name": "Boltzmann equation at a constant relaxation time, on r²SCAN's bands with spin–orbit coupling", "program": "The DFT code and BoltzTraP2 26.3.1", "known_error": "In our only tests with gaps over 1 eV in r²SCAN, on three oxides and TiCoSb, whose gaps reach 2.2 eV, it fell short of all 14 measured coefficients, typically by a third."}, "notes": ["BoltzTraP2 interpolated the bands from 114 k-points that symmetry leaves distinct, and misses further points near the edges by about 2 meV.", "Each mass is that of one parabolic band with as many holes and the same conductivity or Seebeck coefficient.", "The values without an axis are for grains of all orientations side by side.", "While one sign of carrier conducts, the coefficient depends on how the relaxation time changes with energy, and not on its length. The second set of values has scattering in proportion to the density of states, which in doped crystals missed measurements by more, nearly always falling short, and sometimes had the wrong sign.", "The highest power factor is sought among the dopings of 10¹⁷ to 10²¹ per cm³ that give the coefficient the carriers' own sign, and leave the Fermi level within 0.5 eV of the gap.", "Doping only moves the Fermi level in the static crystal's bands, which is crude at 10²¹ per cm³. Phonon drag and polarons are left out, and whether the crystal can be so doped or so heated isn't calculated.", "The remaining notes are on the crystal's structure and ground state.", "The gap in r²SCAN is typically 20 to 30% too narrow, by our tests."], "values": {"net_doping_per_cm3": [1e+18, 1e+19, 1e+20, 1e+21], "seebeck_coefficient_microvolt_per_K": {"300 K": [448, 253, 84, 27], "600 K": [528, 331, 145, 52], "900 K": [579, 382, 193, 75]}, "seebeck_coefficient_with_scattering_by_density_of_states_microvolt_per_K": {"300 K": [412, 220, 61, -4], "600 K": [490, 293, 108, -10], "900 K": [531, 333, 141, -1]}, "seebeck_coefficient_by_axis_microvolt_per_K": {"a": {"300 K": [447, 251, 83, 27], "600 K": [526, 329, 143, 52], "900 K": [577, 379, 190, 75]}, "c": {"300 K": [483, 285, 104, 31], "600 K": [564, 366, 176, 52], "900 K": [617, 419, 227, 70]}}, "conductivity_over_relaxation_time_1e18_per_ohm_m_s": {"300 K": [0.067, 0.67, 6.4, 41], "600 K": [0.064, 0.64, 6.1, 40], "900 K": [0.06, 0.59, 5.7, 39]}, "conductivity_over_relaxation_time_by_axis_1e18_per_ohm_m_s": {"a": {"300 K": [0.098, 0.97, 9.2, 55], "600 K": [0.092, 0.91, 8.7, 55], "900 K": [0.085, 0.84, 8.0, 53]}, "c": {"300 K": [0.0072, 0.075, 0.96, 12], "600 K": [0.009, 0.092, 1.0, 11], "900 K": [0.01, 0.1, 1.1, 10]}}, "fermi_level_below_the_valence_band_top_eV": {"300 K": [-0.07, -0.01, 0.1, 0.44], "600 K": [-0.2, -0.07, 0.08, 0.43], "900 K": [-0.34, -0.16, 0.05, 0.41]}, "conductivity_mass_in_electron_masses": {"300 K": [0.42, 0.42, 0.44, 0.69], "600 K": [0.44, 0.44, 0.46, 0.7], "900 K": [0.47, 0.47, 0.5, 0.73]}, "seebeck_mass_in_electron_masses": {"300 K": [0.7, 0.69, 0.64, 0.9], "600 K": [0.65, 0.65, 0.63, 0.87], "900 K": [0.65, 0.65, 0.65, 0.86]}, "highest_power_factor_over_relaxation_time_1e10_W_per_m_K2_s": {"300 K": 5.5, "600 K": 13, "900 K": 22}, "doping_at_that_power_factor_per_cm3": {"300 K": 4e+19, "600 K": 9e+19, "900 K": 2e+20}, "seebeck_coefficient_at_that_power_factor_microvolt_per_K": {"300 K": 147, "600 K": 154, "900 K": 142}, "gap_of_these_bands_eV": 2.28}, "structure": {"cell": {"a": 4.439, "c": 5.995}, "sites": [["Ba", "2c", "1/3", "2/3", 0.25], ["H", "2a", 0, 0, 0], ["H", "2d", "1/3", "2/3", 0.75]], "relaxed_in": "r²SCAN", "starting_structure": "a calculated one from the Materials Cloud three-dimensional crystals database, as copied in the data set Massive Atomic Diversity"}, "ground_state": {"method": "r²SCAN", "program": "dft", "energy_above_hull_meV_per_atom": 20, "magnetic_order": "none"}, "notes_on_the_results": {"notes": ["The bands have a gap of 2.28 eV, against a gap of 2.29 eV without spin–orbit coupling.", "Within 0.3 eV of their top, the valence bands have maxima at Γ (one valley).", "The remaining notes are on the crystal's structure and ground state.", "The crystal lies 20 meV per atom above another structure of this formula, a measured one (COD 8103886) in space group Pnma."]}, "run_times": {"this_property": ["r²SCAN+SOC single point with band energies, 2 runs (6 atoms, 100 k-points): 12 s (bands at 48 k-points) and 13 s (bands at 32 k-points) on 4 vCPUs (Intel Xeon).", "r²SCAN+SOC single point with band energies (6 atoms, 100 k-points, bands at 74 k-points): 8 s on 16 vCPUs (Intel Xeon).", "BoltzTraP2, band interpolation and Boltzmann transport (6 atoms, 6 bands, 114 irreducible k-points): 7 s on 4 vCPUs (AMD EPYC).", "BoltzTraP2, band interpolation and search for valleys (6 atoms, 6 bands, 114 irreducible k-points): 4 s on 4 vCPUs (AMD EPYC).", "Together these used 4.5 vCPU-minutes."]}}